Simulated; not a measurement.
{"formula": "La4Si2O7Se3", "space_group": "I4_1/amd", "property": "point defect", "of": {"defect": "Zr on La's site", "site": ["La", "16h", 0, 0.0094, 0.3343]}, "method": {"name": "HSE06 supercell at one k-point, with the atoms held where r²SCAN left them after a search in PBEsol, and corrected for its size", "program": "VASP 6.6.1, with our DFT code for the band gap and the permittivities, and pydefect 0.10.1 for the correction"}, "notes": ["Each charge's spin was chosen at a k-point that splits degenerate levels, and in PBEsol unless another came close there, so a higher one may be the true one. Only the nearest neighbours are listed, so longer bonds may be left out.", "The remaining notes are on the crystal's structure and ground state.", "The gap in r²SCAN is typically 20 to 30% too narrow, by our tests."], "caution": "Some of these results are doubtful; see the notes after them.", "values": {"host_band_gap_eV": 3.33, "stable_charges": [2, 1, 0, -1, -2], "transition_levels": [{"charges": "+2/+1", "above_valence_band_eV": 0.04, "below_conduction_band_eV": 3.29}, {"charges": "+1/0", "above_valence_band_eV": 2.21, "below_conduction_band_eV": 1.12}, {"charges": "0/-1", "above_valence_band_eV": 2.66, "below_conduction_band_eV": 0.67}, {"charges": "-1/-2", "above_valence_band_eV": 3.25, "below_conduction_band_eV": 0.08}]}, "structure": {"origin_choice": 2, "cell": {"a": 12.307, "c": 14.75}, "sites": [["La", "16g", 0.1719, 0.4219, 0.875], ["La", "16h", 0, 0.0094, 0.3343], ["Si", "16h", 0, 0.1266, 0.0944], ["O", "8e", 0, 0.25, 0.1376], ["O", "16h", 0, 0.0274, 0.1698], ["O", "32i", 0.1155, 0.1098, 0.0421], ["Se", "4a", 0, 0.75, 0.125], ["Se", "4b", 0, 0.25, 0.375], ["Se", "16f", 0.3529, 0, 0]], "relaxed_in": "r²SCAN", "starting_structure": "a calculated one from the Materials Project"}, "ground_state": {"method": "r²SCAN", "program": "our DFT code", "energy_above_hull_meV_per_atom": 0, "magnetic_order": "none"}, "notes_on_the_results": {"notes": ["Charges from +2 to −3 were calculated, in a supercell of 64 atoms whose images lie 11.4 Å apart. There, at one mean-value k-point, away from Γ, VASP relaxed 23 defect structures with PBEsol, and then, with r²SCAN, the best at each charge that the defect held. A relaxation stops, often at its first step in the second functional, once it is predicted to gain under 4 meV more in the first or 8 meV in the second, and that gain is counted. One that runs out of steps may have up to 50 meV left. The size correction (after Kumagai and Oba) uses a static permittivity of 17.6 to 18.1 by axis. Of two sites it is on the one that is lowest at a charge of +1, by 0.00 eV in PBEsol. Its other charges were started only there, and on another site its levels may differ.", "VASP then ran HSE06 on six of the defect's structures and on the perfect cell, with the atoms held. Those are the states that were stable in r²SCAN or might become so, with any other spin that lay lowest in PBEsol but that neither of the two could hold, and the hybrid hasn't tested any other charge. The valence-band top is the perfect cell's highest level, moved by r²SCAN's step from its k-point to the true top, and the gap of 3.3 eV is HSE06's by our DFT code.", "As the Fermi level rises through the gap, the defect's charge goes from +2 to +1, then 0, then −1, then −2. (+2/+1) lies 0.04 eV above the valence-band top and 3.29 eV below the conduction-band bottom. (+1/0) lies 2.21 eV above the valence-band top and 1.12 eV below the conduction-band bottom. (0/−1) lies 2.66 eV above the valence-band top and 0.67 eV below the conduction-band bottom. (−1/−2) lies 3.25 eV above the valence-band top and 0.08 eV below the conduction-band bottom.", "Counting from the valence-band top, the study from r²SCAN's energies, in the same gap, has (+1/0) at 2.21 eV; (0/−1) at 2.59 eV; (−1/−2) at 3.09 eV.", "At a charge of +1, it has 3 O at 2.18 Å and 3 Se at 2.82 Å, where La had 3 O at 2.44 to 2.55 Å and 3 Se at 3.04 Å. At a charge of 0, with one unpaired electron and 93% of the atoms' spin on one Zr, it has 3 O at 2.30 Å and 3 Se at 2.88 to 2.95 Å, where La had 3 O at 2.44 to 2.55 Å and 3 Se at 3.04 Å. At a charge of +2, with one unpaired electron and 57% of the atoms' spin on one Se, it has 3 O at 2.14 Å and 3 Se at 2.82 Å, where La had 3 O at 2.44 to 2.55 Å and 3 Se at 3.04 Å. At a charge of −1, with two unpaired electrons and 83% of the atoms' spin on one Zr, it has 2 O at 2.35 Å and 4 Se at 2.73 to 3.34 Å, where La had 3 O at 2.44 to 2.55 Å and 3 Se at 3.04 Å (of which 1 O is now 3.62 Å away), and lies 0.8 Å off the site. At a charge of −2, with three unpaired electrons and 74% of the atoms' spin on one Zr, it has 2 O at 2.40 to 2.43 Å and 3 Se at 2.80 Å, where La had 3 O at 2.44 to 2.55 Å and 3 Se at 3.04 Å (of which 1 O is now 3.74 Å away and 1 Se is now 3.63 Å away), and lies 1.0 Å off the site.", "Where Zr has a partly filled d or f shell, its levels are less sure, since its structures and spins come from semilocal functionals, and a hybrid too can misplace such a shell. Much of the conduction-band bottom lies on La, whose 4f levels r²SCAN misplaces, so the defect's levels are less sure than usual. That near the valence-band top, and at so high a charge, (+2/+1) may not lie in the gap at all, given the error of the correction for the cell's size. That near the conduction-band bottom, and at so high a charge, (−1/−2) may not lie in the gap at all, given the error of the correction for the cell's size.", "In the study in r²SCAN, the last hole at a charge of +2 is bound hardly more deeply, if at all, than one that traps itself in the perfect crystal, which gains 0.52 eV with its self-interaction avoided. So it may belong or pass to the host, and that charge may not be stable. HSE06 often makes so wide a gap too narrow, by a few tenths of an eV or, in the widest, by over 2 eV, so levels may lie further from one edge or both than is given, and one just inside the true gap may be missed."], "on_the_method": {"known_error": "Twenty donors' levels were 0.13 eV from measured ones on average, but the eight deeper than 0.1 eV were 0.3 off and the worst 1.2."}}, "run_times": {"this_property": ["Our DFT code, r²SCAN single point (64 atoms, 2×2×2 k-mesh): 23 s on 4 vCPUs (AMD EPYC).", "Our DFT code, HSE06 single point with band energies (64 atoms, 2×2×2 k-mesh, bands at 1 k-point): 14 min on 32 vCPUs (AMD EPYC).", "Our DFT code, r²SCAN single point with band energies (64 atoms, 16 k-points, bands at 4 k-points): 23 s on 16 vCPUs (AMD EPYC).", "Our DFT code, r²SCAN DFPT Γ-point phonons, permittivity and Born charges with their ground state (64 atoms, 16 k-points, further k-points of its own for the field's response): 5.2 min on 16 vCPUs (AMD EPYC).", "pydefect, finite-size charge corrections, 30 runs: 1 to 3 s each on 4 vCPUs, summing to 66 s.", "Its runs, timed or not, include those on the perfect crystal, and the semilocal search for the defect's structures."]}}